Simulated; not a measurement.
{"formula": "TlCeP2S6", "space_group": "P2_1/c", "property": "refractive index and optical absorption", "method": {"name": "r²SCAN by independent particles, moved to HSE06's gap, without excitons, local fields, phonons or spin–orbit coupling", "program": "dft", "known_error": "We have no test on magnets, and in our tests on 54 other crystals with direct gaps over 1.2 eV, it missed the refractive index measured below the gap by 3% on average."}, "notes": ["Spin–orbit coupling, which is left out, splits a partly filled f shell, and may change the gap and this spectrum markedly.", "The onsets share the error of HSE06's gap. We have no test on such magnets, and in our tests on 44 magnetic insulators of 3d metals HSE06 missed the measured gap by 0.7 eV on average.", "Coordinates of k are in the reciprocal axes of the conventional cell.", "The remaining notes are on the crystal's structure and ground state.", "r²SCAN leaves the 4f electron of trivalent Ce at the Fermi level, which can make an insulator a metal. A partly filled 4f shell has several states in r²SCAN, and a calculation can end in one that is up to 0.1 eV per atom above the lowest.", "r²SCAN can choose the wrong magnetic order, or give one to a crystal that really has none."], "caution": "Some of these results are doubtful; see the notes after them.", "structure": {"cell": {"a": 12.151, "b": 7.536, "c": 11.407, "beta": 109.36}, "sites": [["Tl", "4e", 0.1272, 0.0952, 0.373], ["Ce", "4e", 0.352, 0.6071, 0.5975], ["P", "4e", 0.2128, 0.621, 0.2703], ["P", "4e", 0.3302, 0.0988, 0.7563], ["S", "4e", 0.1193, 0.5252, 0.3711], ["S", "4e", 0.1337, 0.7064, 0.0953], ["S", "4e", 0.2279, 0.215, 0.1449], ["S", "4e", 0.3268, 0.6905, 0.865], ["S", "4e", 0.4104, 0.1846, 0.9329], ["S", "4e", 0.4467, 0.5202, 0.1872]], "relaxed_in": "r²SCAN", "starting_structure": "a calculated one from the Materials Project"}, "values": {"refractive_index_at_long_wavelengths": 2.19, "electronic_permittivity": 4.78, "refractive_index_at_589_nm": 2.24, "refractive_index_at_589_nm_by_polarisation": {"along b": 2.21, "at 4° from a": 2.22, "nearly perpendicular to the ab plane": 2.3}, "birefringence_at_long_wavelengths": 0.081, "birefringence_at_589_nm": 0.086, "abbe_number": 30, "onset_of_direct_absorption_at_1_per_μm_eV": 3.65, "onset_above_band_gap_eV": 0.14, "onset_of_direct_absorption_at_10_per_μm_eV": 5.38, "direct_absorption_at_589_nm_per_μm": 0, "efficiency_of_an_ideal_solar_cell_0.5_μm_thick_by_direct_absorption_percent": 0.3}, "ground_state": {"method": "r²SCAN", "program": "dft", "energy_above_hull_meV_per_atom": 0, "magnetic_order": "ferromagnetic", "kind_of_order_is_decided_in_this_method": false}, "notes_on_the_results": {"notes": ["Every transition is moved up by 2.59 eV, which makes the least direct gap 3.57 eV, as in HSE06. The band gap in HSE06 is 3.51 eV, and without phonons nothing is absorbed between the two.", "The transition across r²SCAN's least direct gap, at the zone-boundary point k = (0.5, 0, 0), is forbidden or nearly so: its Kane energy 2|p|²/m is under 0.01 eV. The first transition at that point whose mean Kane energy is 1 eV or more lies 2.48 eV higher.", "Some polarisation reaches 1 per μm at 3.62 eV, but from 3.69 to 4.34 eV none does, and only at 4.52 eV do they all. The first polarisation lies along b and the last at 32° from a, 90° apart. In between, the strongest absorption falls back to 0.00 per μm, at 3.87 eV.", "Up to 11 eV, the mean ε₂, smoothed, has a peak of 10 at 7.8 eV.", "The shift exceeds the gap that it corrects, so the strength of the absorption near the edge is uncertain. Where that absorption is strong, the index is uncertain too, even at long wavelengths. In a magnet one shift for all transitions is crude, and those within an ion's own shell, which colour many such crystals, are missing. With Tl, spin–orbit coupling could lower the edge by anything from almost nothing to about 1.2 eV, depending on which states form it. If p, d or f levels of Tl form a band edge, spin–orbit coupling mixes them, which can brighten a weak or forbidden transition, though not one that parity forbids, and can shrink the spread between polarisations. r²SCAN misplaces the f levels of Ce, so the transitions from or to them are unreliable.", "A weaker band lies below the main absorption, and the onset at 1 per μm may be either's.", "The remaining notes are on the crystal's structure and ground state.", "The magnetic order is undecided, since the lowest states are too close to rank with confidence.", "Beside the open 4f shell of trivalent Ce, the gap in r²SCAN usually opens at the 4f levels, and one of this size was typically a third of HSE06's in our tests."]}, "run_times": {"this_property": ["HSE06 single point with band energies (40 atoms, 9 k-points, bands at 7 k-points, spin-polarised): 43 min on 32 vCPUs (AMD EPYC).", "r²SCAN single point with independent-particle optics, with its SCF unconverged, 2 runs (40 atoms, 50 k-points, 227 empty bands, spin-polarised): 12 to 26 min each on 16 vCPUs (AMD EPYC).", "r²SCAN single point with independent-particle optics, 2 runs (40 atoms, 50 k-points, spin-polarised): 7.8 min (1 k-point for the optics, 107 empty bands) and 18 min (227 empty bands) on 32 vCPUs (AMD EPYC).", "Together these used 47 vCPU-hours."]}}